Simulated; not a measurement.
{"formula": "SrGe2As2", "space_group": "R-3m", "property": "plasma frequency and Fermi velocity", "method": {"name": "r²SCAN+rVV10", "program": "The DFT code and BoltzTraP2 26.3.1", "known_error": "In our tests on 28 metals, its plasma frequencies missed the measured ones by 13% in the median and were mostly too high, most of all in the magnets Fe and FeSn, at 1.7 and 2.6 times the measured."}, "caution": "Some of these results are doubtful; see the notes after them.", "structure": {"cell": {"a": 4.002, "c": 25.592}, "sites": [["Sr", "3a", 0, 0, 0], ["Ge", "6c", 0, 0, 0.2051], ["As", "6c", 0, 0, 0.4143]], "relaxed_in": "r²SCAN+rVV10", "starting_structure": "a calculated one from the Alexandria database"}, "values": {"plasma_frequency_eV": null, "rms_fermi_velocity_1e5_m_per_s": null, "resistivity_times_mean_free_path_1e-16_ohm_m2": null}, "ground_state": {"method": "r²SCAN+rVV10", "program": "dft", "energy_above_hull_meV_per_atom": 113, "magnetic_order": "none"}, "notes_on_the_results": {"notes": ["BoltzTraP2 interpolated the bands from 1513 irreducible k-points. The sums over the Fermi surface are at 300 K, without spin–orbit coupling. The plasma frequency is Drude's, unscreened. All electrons are taken to have one mean free path λ, which isn't calculated. Correlations that make electrons heavier are left out. The figures below failed a check, so they are only a guide, and aren't given as values.", "The plasma frequency is 0.35 eV in the ab plane and 0.12 along c, with a root mean square of 0.29. The root-mean-square velocity is 2.51 × 10⁵ m/s. On their own k-mesh, these sums have 0.012 states per eV and atom at the Fermi level.", "The resistivity times λ is 1200 × 10⁻¹⁶ Ω m² in the ab plane and 5800 along c, with a harmonic mean of 1600. A product of over 999 isn't given as a value, since it is only rough, and the k-mesh's noise can make it far too low.", "With under 0.02 states per eV and atom at the Fermi level the sums are unsure, since the k-meshes may miss or misjudge such small pockets of carriers. The valence and conduction bands overlap by next to nothing, if at all, so the number of carriers depends strongly on the temperature.", "A plasma frequency under 0.2 eV may be mostly the k-mesh's noise.", "The remaining notes are on the crystal's structure and ground state.", "Another structure of this formula, one built by analogy with a form of BaGe₂As₂, in space group P4_2mc, lies 85 meV per atom below the crystal.", "The ground state's bands, in r²SCAN+rVV10, touch or overlap only slightly, and that functional can close a real gap."]}, "run_times": {"this_property": ["r²SCAN+rVV10 single point with band energies, 2 runs (5 atoms, 400 k-points): 11 s (bands at 80 k-points) and 18 s (bands at 213 k-points) on 4 vCPUs (Intel Xeon).", "r²SCAN+rVV10 single point with band energies, 5 runs (5 atoms, 400 k-points): from 7 s (bands at 564 k-points) to 14 s (bands at 1,513 k-points) on 16 vCPUs (Intel Xeon), summing to 54 s.", "BoltzTraP2, band interpolation and Boltzmann transport, 4 runs (5 atoms, 2 bands): from 2 s (80 irreducible k-points) to 9 s (1,513 irreducible k-points) on 4 vCPUs (AMD EPYC), summing to 16 s.", "Together these used 17 vCPU-minutes."]}}